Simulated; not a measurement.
{"formula": "CrTa3(PO4)6", "space_group": "R3", "property": "surface energy and band edges", "of": {"face": "(1 1 -2 0)", "terminations": ["4 O, with P at 0.89 Å and P at 1.45 Å beneath it as cut", "4 O, with P at 0.80 Å and P2O2 at 1.55 Å beneath it as cut"]}, "method": {"name": "r²SCAN+U (U = 1 eV on Cr) on a slab, with HSE06 for the band edges that are marked so", "program": "dft"}, "notes": ["The cut isn't flat, but goes round some atoms.", "The cut breaks 5.4 Ta–O (1.94 to 1.98 Å) and 1.8 Cr–O (1.97 Å) bonds per nm², for the two new faces together.", "The slab's two sides differ, so its energy and stress are their means, and any pair of numbers is in the order of the terminations.", "With a U, the d or f electrons at a face may have several states, and no other was sought.", "The slab is bare and stoichiometric. A learned potential (PET-OMat) chose its cut and starting positions, from which r²SCAN+U relaxed it, with its middle held.", "The values leave out spin–orbit coupling.", "The remaining notes are on the crystal's structure and ground state.", "In our tests on oxides, the gap in r²SCAN with a U missed measured ones by 0.5 eV on average, and was about as often too wide as too narrow.", "r²SCAN+U can choose the wrong magnetic order, or give one to a crystal that really has none."], "caution": "Some of these results are doubtful; see the notes after them.", "structure": {"cell": {"a": 8.597, "c": 22.245}, "sites": [["Cr", "3a", 0, 0, 0.0007], ["Ta", "3a", 0, 0, 0.2158], ["Ta", "3a", 0, 0, 0.4986], ["Ta", "3a", 0, 0, 0.7132], ["P", "9b", 0.0041, 0.2795, 0.104], ["P", "9b", 0.0078, 0.7176, 0.6073], ["O", "9b", 0.0115, 0.8194, 0.2649], ["O", "9b", 0.0155, 0.8235, 0.5504], ["O", "9b", 0.0492, 0.2107, 0.7608], ["O", "9b", 0.0576, 0.2098, 0.0511], ["O", "9b", 0.1525, 0.4749, 0.1158], ["O", "9b", 0.1608, 0.4725, 0.8289], ["O", "9b", 0.1818, 0.7223, 0.6156], ["O", "9b", 0.1749, 0.7113, 0.3272]], "relaxed_in": "r²SCAN+U (U = 1 eV on Cr)", "starting_structure": "a guess, made by putting other elements into another crystal's structure, and relaxing or resizing it with learned potentials", "slab": {"atoms": 170, "thickness_A": 21.5, "surface_cell": {"a": 8.92, "b": 12.39, "gamma": 87.0}}}, "values": {"mean_surface_energy_J_per_m2": null, "ionisation_energy_eV": null, "electron_affinity_eV": null}, "ground_state": {"method": "r²SCAN+U", "program": "dft", "energy_above_hull_meV_per_atom": 0, "magnetic_order": "ferromagnetic", "kind_of_order_is_decided_in_this_method": false}, "notes_on_the_results": {"notes": ["The slab, or the cell that it's set against, may not have kept the crystal's state of spins and orbitals, since the slab has under a quarter of that cell's gap. So its figures are unreliable, and none is given as a value.", "The remaining notes are on the crystal's structure and ground state.", "The magnetic order is undecided, since the lowest states are too close to rank with confidence. The spins lie 8.6 Å or more apart and hardly couple, so they would be paramagnetic at all but the lowest temperatures."], "on_the_method": {"known_error": "None applies, since it gives no value."}}, "run_times": {"this_property": ["The learned potential PET-OMat, first guess at the structure, which DFT may not use (34 atoms): 13 s on 4 vCPUs (AMD EPYC).", "The learned potential PET-OMat, screening and relaxations of candidate slabs, 7 runs: from 7 s (at most 96 atoms) to 16 min (at most 200 atoms, 11 faces) on 16 vCPUs (AMD EPYC), summing to 40 min.", "r²SCAN+U single point, 28 runs (spin-polarised): from 26 s (34 atoms, 36 k-points) to 18 min (102 atoms, 49 k-points, cell with vacuum) on 16 vCPUs, summing to 2.3 h.", "r²SCAN+U single point, 4 runs (170 atoms, 35 k-points, spin-polarised, cell with vacuum): 15 to 29 min each on 32 vCPUs, summing to 80 min.", "r²SCAN+U relaxation in a fixed cell, 9 runs (spin-polarised, cell with vacuum): from 70 s (68 atoms, 4 k-points, 11 steps) to 16 min (170 atoms, 6 k-points, 10 steps) on 16 vCPUs, summing to 79 min.", "r²SCAN+U relaxation in a fixed cell (170 atoms, 15 k-points, spin-polarised, cell with vacuum, 5 steps): 11 min on 32 vCPUs (AMD EPYC).", "r²SCAN+U single point with band energies, 3 runs (spin-polarised, cell with vacuum): from 15 min to 21 min (both of those: 170 atoms, 12 k-points, bands at 17 k-points) on 16 vCPUs, summing to 57 min.", "r²SCAN+U single point with band energies (34 atoms, 16 k-points, bands at 1 k-point, spin-polarised): 50 s on 4 vCPUs (Intel Xeon).", "HSE06 single point with band energies (34 atoms, 16 k-points, bands at 2 k-points, spin-polarised): 93 s on 16 vCPUs (AMD EPYC).", "HSE06 single point, 4 runs (spin-polarised, cell with vacuum): from 9.0 min (102 atoms, 4 k-points) to 17 min (102 atoms, 6 k-points) on 16 vCPUs, summing to 47 min.", "Together these used 145 vCPU-hours.", "These runs were for 5 cuts of its faces together."]}}